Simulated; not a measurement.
{"formula": "Li6PaO6", "space_group": "R-3m", "property": "optical response and colour of a metal", "method": {"name": "r²SCAN", "program": "dft", "known_error": "In our tests on 21 metals, its reflectance near 633 nm missed the measured one by 4 percentage points in the median, but by 19 to 28 in copper, TiN and AuAl₂, and in an earlier test by 38 in VN."}, "notes": ["The spectrum is that of independent particles, without local fields or spin–orbit coupling. The free electrons' damping isn't calculated, but taken as 0.1 eV. The transitions between bands are smeared by 0.1 eV, and their lifetimes, which would smooth peaks and dips, are left out.", "A reflectance is a flat surface's at normal incidence, and the colour is that of its mirror reflection in daylight. They and ε are means over polarisations. The film is free-standing and has that mean ε, and the sunlight is AM1.5G. The sphere is far smaller than the wavelength, and a value for a range is a mean over photon energy. The dip is the lowest clear local minimum from 390 to 750 nm, and its place is only rough.", "These are the figures of the magnetic order that is given, and can change much with that order. The plasma energy and colour can be far off if the moments are false. Correlation, which makes the electrons of a narrow f band heavier, is left out, so the real plasma energies are probably lower. r²SCAN misplaces the f levels of Pa, so the transitions from or to them are unreliable.", "The lowest plasmon is taken as the first energy at which ε₁ rises through zero with an ε₂ under 2, or under 5 if that zero is sharp. The strongest peak of energy loss can lie far higher. Over 8 eV ε₁ often grazes zero, so the plasmon can be many eV wide, and another zero could have counted. Its energy hasn't been tested against measurement.", "The remaining notes are on the crystal's structure and ground state.", "Few compounds of Pa have been made, so a missing competing phase is likelier than usual.", "Without a U, r²SCAN can turn an insulating oxide or halide with moments into a metal.", "r²SCAN can give a metal moments that are too large, or that the real one lacks, and can choose the wrong order."], "values": {"unscreened_plasma_energy_of_free_electrons_eV": 1.37, "least_unscreened_plasma_energy_over_polarisations_eV": 1.25, "polarisation_of_plasmon_and_onset": "along c", "lowest_plasmon_eV": 22.87, "interband_onset_eV": null, "reflectance_percent": {"450 nm": 8, "550 nm": 4, "633 nm": 7, "650 nm": 7}, "permittivity_at_633_nm": {"ε1": 1.7, "ε2": 1.3}, "dip_in_reflectance": {"wavelength_nm": 560, "reflectance_percent": 4}, "interband_ε2": {"0.5 eV": 7.5, "0.75 eV": 1.5, "1 eV": 2.2, "1.25 eV": 1.4, "1.5 eV": 2.1, "2 eV": 1.3, "3 eV": 1.3, "5 eV": 0.42}, "colour_CIELAB": {"L*": 28, "a*": 6, "b*": -10, "C*": 12}, "sunlight_absorbed_by_an_opaque_piece_percent": 87, "daylight_through_a_10_nm_film_percent": 91, "width_of_hyperbolic_range_eV": 0.0, "absorption_of_a_small_sphere_in_water_um2_per_um3": {"400 to 700 nm": 8.0, "700 to 1350 nm": 8.5}, "mean_interband_ε2_from_800_to_2500_nm": 2.2}, "structure": {"cell": {"a": 8.459, "c": 7.367}, "sites": [["Li", "18f", 0.3561, 0, 0], ["Pa", "3a", 0, 0, 0], ["O", "18h", 0.1279, 0.8721, 0.1436]], "relaxed_in": "r²SCAN", "starting_structure": "a guess, made by putting other elements into another crystal's structure, and relaxing or resizing it with learned potentials"}, "ground_state": {"method": "r²SCAN", "program": "dft", "energy_above_hull_meV_per_atom": 17, "magnetic_order": "ferromagnetic"}, "notes_on_the_results": {"notes": ["The free electrons' plasma energy is 1.37 eV (1.3 across c and 1.6 along c). The plasmon is given for light polarised along c, where the crystal conducts best. That polarisation's ε₁ first rises through zero at 0.80 eV, but with an ε₂ of 2.1 that is too damped to count as a plasmon. With such a loss a zero counts only if its width is under a fifth of its energy, and this one's width is 0.44 eV. The lowest zero that is sharp, or has little loss, is the plasmon at 22.87 eV. By axis, the lowest plasmons are: 0.81 eV across c and none under 8 eV (a zero at 0.80 eV is too damped) along c.", "Up to 8 eV, the mean ε₂ of the transitions between bands has local peaks of 2.7 at 1.6 eV, 1.3 at 3.0 eV, 2.1 at 5.6 eV and 3.4 at 7.3 eV. For light polarised along c, the ε₂ of the transitions between bands is already over 1 at 0.3 eV, the lowest energy that is looked at, so no onset is given. But it falls under 1 higher up. Counting only energies below 5 eV, it stays there longest from 3.10 eV, and that stretch ends at 5.37 eV. A clear window, in which it stays under 1 just above the plasmon, is looked for only where the plasmon lies under 5 eV.", "Between 0.5 and 5 eV, a small sphere of it in water absorbs with its most prominent peak at 0.69 eV, where its cross-section for each volume is 25 μm² per μm³ and ε is −3.1 + 2.5i for the polarisation that absorbs most. The sphere's plasmon needs ε₁ near −3.5 and a small ε₂.", "The remaining notes are on the crystal's structure and ground state.", "The ground state's Fermi level lies about 0.4 eV below a gap of about 3.5 eV, with 1 hole between them for every 13 atoms.", "Spin–orbit coupling takes the ground state's density of states at the Fermi level from 0.20 to 0.29 per eV per atom."]}, "run_times": {"this_property": ["r²SCAN single point with independent-particle optics (13 atoms, 9×9×9 k-mesh, 62 empty bands, k·p interpolation between the k-points, spin-polarised): 6.1 min on 16 vCPUs (Intel Xeon)."]}}